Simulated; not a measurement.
{"formula": "BaMgCoF6", "space_group": "C2/c", "property": "Bader charges", "method": {"name": "r²SCAN+U (U = 2.3 eV on Co), with Bader's analysis of the density", "program": "our DFT code", "known_error": "In our tests on over 100 crystals, our DFT code's and VASP's mean charges of an element differed by 0.01 e in the median, and by about 0.3 e at most, in perchlorates, where our DFT code's match a calculation with all the electrons."}, "notes": ["A Bader charge is not an oxidation state: in a salt it's usually smaller, and in an alloy it also counts how the atoms share the space.", "Our own script averages the atoms' charges, and gives any maximum of the density on a bond between two like atoms of a non-metal or metalloid to those atoms.", "The remaining notes are on the crystal's structure and ground state.", "The crystal's structure is within 0.1 Å of space group P-31c.", "In our tests on five chlorides and bromides, the gap in r²SCAN with a U was up to 1.5 eV too narrow. We have tested no fluoride, whose gap may be several eV too narrow.", "r²SCAN+U can choose the wrong magnetic order, or give one to a crystal that really has none.", "With a U, an order of the d orbitals can distort a crystal far more than it really does."], "caution": "The crystal's structure or ground state is in some doubt; see the notes after the results.", "values": {"mean_charges_e": {"Ba": 1.77, "Mg": 1.79, "Co": 1.53, "F": -0.85}, "mean_basin_volumes_Å3": {"Ba": 26.0, "Mg": 4.5, "Co": 9.3, "F": 16.0}}, "structure": {"cell": {"a": 5.33, "b": 9.277, "c": 11.127, "beta": 90.07}, "sites": [["Ba", "4a", 0, 0, 0], ["Mg", "4e", 0, 0.3344, 0.25], ["Co", "4e", 0, 0.667, 0.25], ["F", "8f", 0.1167, 0.4964, 0.3524], ["F", "8f", 0.1815, 0.1906, 0.3508], ["F", "8f", 0.1936, 0.1864, 0.8503]], "relaxed_in": "r²SCAN+U (U = 2.3 eV on Co)", "starting_structure": "a calculated one from the Alexandria database"}, "ground_state": {"method": "r²SCAN+U", "program": "our DFT code", "energy_above_hull_meV_per_atom": 30, "magnetic_order": "ferromagnetic", "kind_of_order_is_decided_in_this_method": false}, "notes_on_the_results": {"notes": ["The remaining notes are on the crystal's structure and ground state.", "The crystal's relaxation began in space group P-31c with 18 atoms in the primitive cell, and didn't keep that symmetry.", "The magnetic order is undecided, since the lowest states are too close to rank with confidence."]}, "run_times": {"this_property": ["Our DFT code, r²SCAN+U single point with Bader charges (18 atoms, 147 k-points, spin-polarised): 35 s on 16 vCPUs (AMD EPYC)."]}}